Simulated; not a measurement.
{"formula": "Ba8SrPd4", "space_group": "C2/m", "property": "electric field gradients and quadrupole couplings", "method": {"name": "r²SCAN", "program": "our DFT code", "known_error": "These runs use our DFT code's usual PAW data, as the ground state did."}, "notes": ["The gradients are for atoms at rest. Vzz is the tensor's principal value of largest size. A coupling is the size of eQVzz/h, for the isotope's tabulated quadrupole moment Q (Stone, IAEA, INDC(NDS)-0833, 2021). A site's number counts its element's sites in the structure's order.", "The gradients are those of the magnetic state, whose order, uneven filling of the orbitals or slight distortion can give a site a gradient or an asymmetry that the structure's symmetry forbids. Where it makes a site's atoms differ, the largest is given. An NQR line leaves out the hyperfine field of that order, which would split it."], "caution": "Some of these results are doubtful; see the notes after them.", "structure": {"cell": {"a": 22.675, "b": 4.626, "c": 15.524, "beta": 131.75}, "sites": [["Ba", "4i", 0.0402, 0, 0.7361], ["Ba", "4i", 0.2933, 0, 0.9325], ["Ba", "4i", 0.3366, 0, 0.6563], ["Ba", "4i", 0.3606, 0, 0.4014], ["Sr", "2a", 0, 0, 0], ["Pd", "4i", 0.1478, 0, 0.4678], ["Pd", "4i", 0.335, 0, 0.1735]], "relaxed_in": "r²SCAN", "starting_structure": "a calculated one from the Alexandria database"}, "values": {"sites": {"Ba1": {"Vzz_1e21_V_per_m2": 4.86, "asymmetry": 0.87, "Vzz_axis": "at 86° to its shortest bond (to Pd)", "isotope": "137Ba", "quadrupole_coupling_size_MHz": 27.7, "highest_NQR_line_MHz": 15.5}, "Ba2": {"Vzz_1e21_V_per_m2": 1.7, "asymmetry": 0.48, "Vzz_axis": "at 60° to its shortest bond (to Pd)", "isotope": "137Ba", "quadrupole_coupling_size_MHz": 9.67, "highest_NQR_line_MHz": 5.02}, "Ba3": {"Vzz_1e21_V_per_m2": 0.73, "asymmetry": 0.99, "isotope": "137Ba", "quadrupole_coupling_size_MHz": 4.19, "highest_NQR_line_MHz": 2.41}, "Ba4": {"Vzz_1e21_V_per_m2": 5.48, "asymmetry": 0.82, "Vzz_axis": "at 90° to its shortest bond (to Pd)", "isotope": "137Ba", "quadrupole_coupling_size_MHz": 31.3, "highest_NQR_line_MHz": 17.3}, "Sr": {"Vzz_1e21_V_per_m2": -0.64, "asymmetry": 0.49, "isotope": "87Sr", "quadrupole_coupling_size_MHz": 4.7, "highest_NQR_line_MHz": 0.769}, "Pd1": {"Vzz_1e21_V_per_m2": 2.0, "asymmetry": 0.77, "isotope": "105Pd", "quadrupole_coupling_size_MHz": 32.0, "highest_NQR_line_MHz": 8.77}, "Pd2": {"Vzz_1e21_V_per_m2": -1.8, "asymmetry": 0.77, "isotope": "105Pd", "quadrupole_coupling_size_MHz": 28.8, "highest_NQR_line_MHz": 7.91}}}, "ground_state": {"method": "r²SCAN", "program": "our DFT code", "energy_above_hull_meV_per_atom": 22, "magnetic_order": "ferromagnetic", "kind_of_order_is_decided_in_this_method": false}, "notes_on_the_results": {"notes": ["At Ba3, a coarser mesh of k-points changes the gradient by 5%.", "The gradient at Pd1 and Pd2 is what is left of large parts that cancel. In our repeats of gradients over 0.3 × 10²¹ V/m² that passed our other checks, our DFT code's and VASP's sizes differed by over a quarter at 3 of 36 sites of Pd.", "At Sr, Pd1 and Pd2, a coarser mesh of k-points may change the gradient by up to a quarter, or by 0.04 × 10²¹ V/m² where it is small.", "Where the asymmetry is near 1, Vzz's sign and axis say little.", "The remaining notes are on the crystal's structure and ground state.", "The magnetic order is undecided, since no order with opposed spins was tried. DFT often gives a metal weak moments that the real one lacks, so this one's may not be real."]}, "run_times": {"this_property": ["Our DFT code, r²SCAN single point with electric field gradients (13 atoms, 320 k-points, spin-polarised): 7.6 min on 16 vCPUs (Intel Xeon).", "Our DFT code, r²SCAN single point with electric field gradients on a coarser k-mesh as a check (13 atoms, 180 k-points, spin-polarised): 4.6 min on 16 vCPUs (Intel Xeon).", "Together these used 3.3 vCPU-hours."]}}